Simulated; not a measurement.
{"formula": "CsNa2CrO4", "space_group": "I-42m", "property": "Bader charges", "method": {"name": "r²SCAN+U (U = 1 eV on Cr), with Bader's analysis of the density", "program": "our DFT code", "known_error": "In our tests on over 100 crystals, our DFT code's and VASP's mean charges of an element differed by 0.01 e in the median, and by about 0.3 e at most, in perchlorates, where our DFT code's match a calculation with all the electrons."}, "notes": ["A Bader charge is not an oxidation state: in a salt it's usually smaller, and in an alloy it also counts how the atoms share the space.", "Our own script averages the atoms' charges, and gives any maximum of the density on a bond between two like atoms of a non-metal or metalloid to those atoms.", "The remaining notes are on the crystal's structure and ground state.", "r²SCAN+U can choose the wrong magnetic order, or give one to a crystal that really has none."], "structure": {"cell": {"a": 5.855, "c": 7.715}, "sites": [["Cs", "2a", 0, 0, 0], ["Na", "4d", 0, 0.5, 0.25], ["Cr", "2b", 0, 0, 0.5], ["O", "8i", 0.165, 0.165, 0.3674]], "relaxed_in": "r²SCAN+U (U = 1 eV on Cr)", "starting_structure": "a calculated one from the Alexandria database"}, "values": {"mean_charges_e": {"Cs": 0.84, "Na": 0.88, "Cr": 2.07, "O": -1.17}, "mean_basin_volumes_Å3": {"Cs": 32.4, "Na": 9.4, "Cr": 7.9, "O": 18.3}}, "ground_state": {"method": "r²SCAN+U", "program": "our DFT code", "energy_above_hull_meV_per_atom": 27, "magnetic_order": "antiferromagnetic"}, "notes_on_the_results": {"notes": ["The remaining notes are on the crystal's structure and ground state.", "In our tests on oxides of tetravalent or pentavalent Cr, so narrow a gap in r²SCAN with a U was typically a quarter of HSE06's. So it may be several times too narrow, though the only one that we could set against measurement was too wide."]}, "run_times": {"this_property": ["Our DFT code, r²SCAN+U single point with Bader charges (16 atoms, 150 k-points, spin-polarised): 1.8 min on 4 vCPUs (Intel Xeon)."]}}